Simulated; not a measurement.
{"formula": "Ag2Ga3Sn", "space_group": "Cmcm", "property": "orbital make-up of the electronic states", "method": {"name": "r²SCAN, with Löwdin's projections of the states", "program": "our DFT code", "known_error": "In our tests on 61 crystals, our DFT code and VASP agreed within 0.05 eV on a centre and 1 point on a share nine times in ten, but another choice of orbitals often changes a share by 10 to 60% of itself, and typically moves a centre by 0.1 eV, or by 0.3 for an early metal's d and 0.7 for a metal's p."}, "notes": ["Our DFT code projects the states on free atoms' orbitals, made orthogonal by Löwdin's method, and our own script averages over energy, so counts and shares are approximate.", "A shell's centre is the mean energy of the middle 80% of its filled states, over all its element's atoms, and its marks are the means around their 10% and 90% points. Its count includes its share of the bonds, so a formally empty shell has one too.", "Energies are from the Fermi level, and states are counted down to −12 eV, or −17 for Ga 4s, Ga 4p, Sn 5s and Sn 5p. A shell may have gaps between its marks, so its centre is a mean and needn't be a level. Weight in a distant band can pull a mark far out, and the centre too.", "Densities of states are of both spins, and are converged to about 5%, except beside narrow peaks and in dips. Those at the Fermi level are averaged over about 0.1 eV, so beside a steep edge they take in its tail.", "The rest of the states lies in shells that aren't named, such as most elements' outer s, or in no orbital, as between the atoms. Most metals' empty p shells aren't projected on, so their neighbours' counts and shares take in part of that weight.", "These states are calculated without spin–orbit coupling, which would split Sn 5p.", "The remaining notes are on the crystal's structure and ground state.", "r²SCAN puts grey tin, the reference for Sn, about 0.1 eV per atom too far below white tin, the metal (against the real difference in Mehl et al., arXiv:2010.07168). So a metal's formation energy can be about 0.1 eV too high for each Sn atom, as our fit to measured intermetallics also finds, with a wide scatter. That changes its energy above the hull only where elemental Sn is a competing phase."], "structure": {"cell": {"a": 9.282, "b": 8.902, "c": 5.595}, "sites": [["Ag", "8e", 0.2327, 0, 0], ["Ga", "4c", 0, 0.4772, 0.25], ["Ga", "8g", 0.1453, 0.7498, 0.25], ["Sn", "4c", 0, 0.1647, 0.25]], "relaxed_in": "r²SCAN", "starting_structure": "a calculated one from the Alexandria database"}, "values": {"filled_shells": {"Ag 4d": {"electrons_per_atom": 9.7, "centre_eV": -5.48, "lower_mark_eV": -6.7, "upper_mark_eV": -4.3}, "Ga 4s": {"electrons_per_atom": 1.3, "centre_eV": -5.86, "lower_mark_eV": -9.7, "upper_mark_eV": -1.4}, "Ga 4p": {"electrons_per_atom": 2.1, "centre_eV": -3.84, "lower_mark_eV": -8.6, "upper_mark_eV": -0.6}, "Sn 5s": {"electrons_per_atom": 1.5, "centre_eV": -6.79, "lower_mark_eV": -9.8, "upper_mark_eV": -1.9}, "Sn 5p": {"electrons_per_atom": 2.4, "centre_eV": -3.28, "lower_mark_eV": -7.5, "upper_mark_eV": -0.5}}, "states_at_the_fermi_level_per_eV_per_atom": 0.34, "mean_states_per_eV_per_atom_in_ranges_from_the_fermi_level": {"−1.5 to 0 eV": 0.36, "−0.3 to 0 eV": 0.35, "0 to 0.3 eV": 0.35, "0 to 1.5 eV": 0.34}, "shares_at_the_fermi_level_percent": {"Ga 4p": 48, "Sn 5p": 21, "Ga 4s": 14, "Ag 4d": 7, "Sn 5s": 3, "the rest": 8}, "states_at_the_fermi_level_per_eV_per_atom_of_its_element": {"Ag 4d": 0.068, "Ga 4s": 0.095, "Ga 4p": 0.33, "Sn 5s": 0.059, "Sn 5p": 0.43}}, "ground_state": {"method": "r²SCAN", "program": "our DFT code", "energy_above_hull_meV_per_atom": 113, "magnetic_order": "none"}, "notes_on_the_results": {"notes": ["Within 1.5 eV of the Fermi level the density of states, per eV and atom and averaged over about 0.1 eV, is highest (0.41) at −0.60 eV. Within 1.5 eV of the Fermi level it is lowest (0.30) at +0.45 eV."]}, "run_times": {"this_property": ["Our DFT code, r²SCAN single point with density of states (12 atoms, 252 k-points, 1,200-point k-mesh for the density of states): 40 s on 16 vCPUs (Intel Xeon)."]}}